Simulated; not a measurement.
{"formula": "YNi3Si", "space_group": "P4mm", "property": "optical response and colour of a metal", "method": {"name": "r²SCAN", "program": "dft", "known_error": "In our tests on 21 metals, its reflectance near 633 nm missed the measured one by 4 percentage points in the median, but by 19 to 28 in copper, TiN and AuAl₂, and in an earlier test by 38 in VN."}, "notes": ["The spectrum is that of independent particles, without local fields or spin–orbit coupling. The free electrons' damping isn't calculated, but taken as 0.1 eV. The transitions between bands are smeared by 0.1 eV, and their lifetimes, which would smooth peaks and dips, are left out.", "A reflectance is a flat surface's at normal incidence, and the colour is that of its mirror reflection in daylight. They and ε are means over polarisations. The film is free-standing and has that mean ε, and the sunlight is AM1.5G. The sphere is far smaller than the wavelength, and a value for a range is a mean over photon energy.", "The lowest plasmon is taken as the first energy at which ε₁ rises through zero with an ε₂ under 2, or under 5 if that zero is sharp. The strongest peak of energy loss can lie far higher. Over 8 eV ε₁ often grazes zero, so the plasmon can be many eV wide, and another zero could have counted. Its energy hasn't been tested against measurement."], "values": {"unscreened_plasma_energy_of_free_electrons_eV": 4.42, "least_unscreened_plasma_energy_over_polarisations_eV": 4.27, "polarisation_of_plasmon_and_onset": "none, as they are those of the mean ε", "lowest_plasmon_eV": 15.91, "interband_onset_eV": null, "reflectance_percent": {"450 nm": 57, "550 nm": 61, "633 nm": 63, "650 nm": 63}, "permittivity_at_633_nm": {"ε1": -8.3, "ε2": 20}, "interband_ε2": {"0.5 eV": 68, "0.75 eV": 62, "1 eV": 44, "1.25 eV": 32, "1.5 eV": 25, "2 eV": 19, "3 eV": 9.5, "5 eV": 5.7}, "plasmonic_quality_−ε1/ε2_at_633_nm": 0.42, "colour_CIELAB": {"L*": 83, "a*": 0, "b*": 4, "C*": 4}, "sunlight_absorbed_by_an_opaque_piece_percent": 35, "daylight_through_a_10_nm_film_percent": 25, "width_of_hyperbolic_range_eV": 0.0, "absorption_of_a_small_sphere_in_water_um2_per_um3": {"400 to 700 nm": 19, "700 to 1350 nm": 4.6}, "mean_interband_ε2_from_800_to_2500_nm": 45}, "structure": {"cell": {"a": 3.84, "c": 4.896}, "sites": [["Y", "1a", 0, 0, 0], ["Ni", "1b", 0.5, 0.5, 0.1855], ["Ni", "2c", 0.5, 0, 0.4856], ["Si", "1b", 0.5, 0.5, 0.7301]], "relaxed_in": "r²SCAN", "starting_structure": "a guess, made by putting other elements into a structure that a learned potential had relaxed, and scaling its cell"}, "ground_state": {"method": "r²SCAN", "program": "dft", "energy_above_hull_meV_per_atom": 62, "magnetic_order": "none"}, "notes_on_the_results": {"notes": ["The free electrons' plasma energy is 4.42 eV (4.3 across c and 4.7 along c). The mean ε₁ first rises through zero at 5.82 eV, but with an ε₂ of 4.7 that is too damped to count as a plasmon. With such a loss a zero counts only if its width is under a fifth of its energy, and this one's width is 2.44 eV. The lowest zero that is sharp, or has little loss, is the plasmon at 15.91 eV.", "The mean ε₂ of the transitions between bands is already over 1 at 0.3 eV, the lowest energy that is looked at, so no onset is given. A clear window, in which it stays under 1 just above the plasmon, is looked for only where the plasmon lies under 5 eV.", "At 633 nm, depending on the polarisation, it reflects 65% across c and 60% along c, a contrast of 5 points.", "The absorption of a small sphere of it in water has no strong, clear peak between 0.5 and 5 eV, but rises to 71 μm² per μm³ by 5 eV. The sphere's plasmon needs ε₁ near −3.5 and a small ε₂.", "From 6.22 eV to 7.24 eV, ε₁ is negative for one polarisation and positive for another, and that is the widest of several such stretches. But to count as hyperbolic it has to be larger in size than ε₂ in both, and no such range is 0.05 eV wide. Within that stretch it comes nearest at 6.92 eV, where ε is 0.66 + 5.0i across c and −1.6 + 5.2i along c."]}, "run_times": {"this_property": ["r²SCAN single point with independent-particle optics (5 atoms, 768 k-points, 384-point k-mesh for the optics, 79 bands, k·p interpolation between the k-points): 62 s on 4 vCPUs (AMD EPYC)."]}}